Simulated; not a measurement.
{"title": "Selective deposition: Hf(NMe₂)₄ [tetrakis(dimethylamido)hafnium] on a layer of the inhibitor Si(nBu)(OH)₃ [butyltrihydroxysilane] on amorphous HfO₂ with 6.7 OH per nm²", "layer": {"each_molecule_binds_by": "Si(nBu)(OH)₃ + OH* → SiC₄H₁₁O₃* + H₂O", "molecules_in_the_full_cell": 5, "molecules_per_nm2": 4.2, "note": "The layer is taken as given here, whether or not it would form and last at a process's temperature. Its groups differ in their H atoms, and by their shortest bonds the cell has 4 SiC₄H₁₁O₃ and 1 SiC₄H₁₀O₃."}, "notation": "A star marks what is bound to the surface, and an inhibitor's group is written as its formula in square brackets.", "series": [{"series": "Selective deposition: Hf(NMe₂)₄ [tetrakis(dimethylamido)hafnium] on a layer of Si(nBu)(OH)₃ [butyltrihydroxysilane] on each surface", "what_changes": "the surface"}, {"series": "Selective deposition: each precursor on a layer of Si(nBu)(OH)₃ [butyltrihydroxysilane] on amorphous HfO₂ with 6.7 OH per nm²", "what_changes": "the precursor"}, {"series": "Selective deposition: Hf(NMe₂)₄ [tetrakis(dimethylamido)hafnium] on a layer of each inhibitor on amorphous HfO₂ with 6.7 OH per nm²", "what_changes": "the inhibitor"}], "method": {"slab": "The slab was cut from a glass that the learned potential PET-MAD-S 1.6 quenched from the melt, and that r²SCAN+rVV10 relaxed to zero stress. Its lower part is held, and carries three split water molecules. That potential placed the water, and annealed the slab, and r²SCAN+rVV10 then chose among several forms. Learned potentials proposed the layer's packing. For this record DFT relaxed all but the 49 held atoms of the slab's 190 (Hf₂₈Si₅C₂₀H₆₄O₇₃), in a periodic cell of 11.05 by 10.82 Å at 92° (1.19 nm²) that is 37.5 Å high. Those atoms and that height are the full layer's.", "dft": "Plane-wave PAW DFT, with a cutoff of 540 eV (around which the plane waves fade out), the Γ point alone, Gaussian smearing of 0.01 eV and a dipole correction. Each gas is one molecule in a box, at the same cutoff. Structures were converged on r²SCAN+rVV10's own forces, to 0.05 eV/Å, or at worst 0.1, unless a doubt says otherwise, by our optimiser, in which a learned potential only chooses the next point. Each energy is then a single point with a search for lower electronic states, magnetic ones included. The values in HSE06-D3(BJ), optB88-vdW, rev-vdW-DF2 and ωB97M-V are such single points on r²SCAN+rVV10's structures, and not those methods' own minima or saddles.", "search": "The structures were proposed by the potential PET-MAD (PET-MAD-S 1.6, learned from r²SCAN without spin), with D3(BJ) added. For binding, the whole precursor was dropped on the layer from up to 26 starts, and the lowest were briefly annealed with the layer. A reaction's own start counts as bound too, unless the potential's way in to it has a hump that would hinder it. A lower start behind such a hump is noted, or listed as a reaction if it binds by over 1.8 eV. Each search's energies count from the lowest, in DFT, of a few forms of the layer alone, among them any lower one that it had itself made. These reactions were searched, unless a note says otherwise: the sort that is fastest on the clean face and up to two others, at the roomiest places that the layer leaves, and the likeliest of a few sorts of attack on the inhibitor. For each, the precursor was lowered into the layer from up to 26 starts, held with its bonds half made, and annealed. The lowest structures were climbed to saddles, or scanned along those bonds. Where the top was low, the precursor was also drawn back out by stages, to look for a higher point on its way in. DFT then converged the best path's top and its products, but didn't follow the path between them. A saddle has a negative curvature in DFT along the reacting bonds, and may have soft unstable motions besides. Where none was reached, the top is a structure that springs held, without the springs' energy, which can lie above or below the true saddle. Where the way in has a top too, the values are for the one whose free energy at 500 K is estimated to be higher, and each rate takes whichever is higher by its own method and temperature. One search or more was repeated with springs that keep the face's reacting atoms or the attacked inhibitor in place, as its first path had strayed. That can also bar a real path, such as one that pulls an atom out of the face. Where DFT's top came out low enough for the way in to matter, that way was searched again, and its hump is given if DFT has it over 0.1 eV above the top. A second learned potential also annealed some of the best structures, and its structure is used where DFT found that clearly lower. A lower pose or path, or another reaction altogether, may exist.", "states": "All of these are r²SCAN+rVV10's, unless a key names another method. An atom's number is its place in the cell, and a bonded neighbour is any atom within about 1.3 times the sum of the covalent radii, which at a saddle can be a mere contact. Energies count from the surface before the step, with any arriving gas far away. A slab's gap and edges are those of the whole thin slab at its k-points, surface states and underside included, so they aren't the material's own. The dipole is the whole cell's, and is positive where its positive end is on top. The room above a site is the mean distance to the inhibitors' nearest heavy atom from points 1.5, 3 and 4.5 Å above it, each counted up to 6 Å. Positions are those of the precursor and the atoms that hold it, with the vacuum along +z.", "rates": "Rates are by transition-state theory, from each named method's energies on r²SCAN+rVV10's structures, with a value for each temperature. The spread is the range of the methods' logarithms. rev-vdW-DF2 and optB88-vdW are close kin, so their agreement shows little. Gases are ideal, with their translation, rigid rotation, symmetry number and spin. Calculated vibrations are r²SCAN+rVV10's harmonic ones, of the whole molecule and of the surface's light atoms that it engages. A small imaginary one counts as real, and any under 50 cm⁻¹ is raised to that. Estimated vibrations come from a rule of ours, which turns a gas's rigid motions into soft vibrations and is fitted to calculated ones, so their prefactors are only typical ones. On 919 calculated states, most of them outside that fit, it misses the free energy's thermal part by 12% on average (about 13-fold in a rate at 280 °C), and by far more with bulky ligands, so it's shifted to match a like calculated state where there is one. For a bulky precursor that is bonded or reacting on an insulator's layer, that shift instead comes from fits of ours to how tightly its structure is held, made on about 4,000 calculated states. With each face left out in turn, they miss those states' thermal part by 5% on average (about threefold in a rate at 250 °C). They're less sure in the most crowded states, and at a top that is no saddle. Every site is taken to cover 0.2 nm², to match the calculated one, to ignore its neighbours and to trap each molecule that strikes it while it's empty. Desorption follows from that by detailed balance. “At once” marks a constant over kT/h, about 10¹³ s⁻¹, where this theory fails and no spread is given. A reaction's rate is how fast an unreacted site is converted for good, if that were its only reaction. A product can fall back until its by-product leaves, or until a further step uses it up, which is assumed to take a second. Only the time that a site spends unreacted is counted, so a rate can exceed that step's. The rate includes the wait for a molecule, so it can't exceed the collisions, and methods that all reach that limit may still differ on the barrier. Tunnelling, other conformers and a weakly bound molecule's free gliding are left out, so the spread isn't the whole error. These are single steps on an ideal face, and not rates of growth."}, "known_errors": ["This method's transition states missed our check against measurements: r²SCAN+rVV10 put 18 of 19, mostly of small molecules on silicon and metals, lower against the gas than experiments do, and was off by 0.38 eV on average (76% of their mean size, or 3.7 decades in a rate at 250 °C), and rev-vdW-DF2 by 0.30 eV (59%). A second check judged r²SCAN+rVV10's mean errors by pass marks that we fixed beforehand. Its measurements are mostly of small molecules, and its desorptions mostly of weakly bound ones, near 200 K. The 55 free-energy barriers to desorption from metals were 22% off, mostly too high, which passes, but is no better than guessing one value for all (rev-vdW-DF2 was 30% off, mostly too low, and misses). Without Au and Ag r²SCAN+rVV10's error is 32%, which would miss. The 31 on bare oxides and graphite were 18% off, which passes (rev-vdW-DF2 was 29% off, and misses). The 20 prefactors of desorption were 1.5 decades off, mostly too high, which only just passes, but is no better than guessing one value for all. The 16 free-energy barriers to a first reaction on metals were 26% off, mostly too low, which misses (rev-vdW-DF2 was 26% off, mostly too low, and misses). The 14 free-energy barriers to a layer's decomposition on metals were 51% off, mostly too high, which misses, and is no better than guessing one value for all (rev-vdW-DF2 was 50% off, and misses). The worst was four times too high, in a perfect layer that left its fragments no free site, and 3 more layers gave no value. The 10 chances that a precursor reacts at a collision were 4.2 decades off, too high in 8, which misses, and is no better than guessing one value for all (rev-vdW-DF2 was 4.0 decades off, too high in 8, and misses). About half of those references are our estimates from the dose that saturates a face, whereas the calculation is for its best site. The 12 chances that H₂ or CH₄ reacts at a collision with a metal were 1.6 decades off, too high in 12, which passes (rev-vdW-DF2 was 1.0 decades off, too high in 10, and passes). The 43 full layers' densities were 27% off, which misses. On metals the outcome was right for 42 of 43 molecules that react on heating, and 18 of 27 that leave whole, which misses. Another 5 of its slowest cases hadn't ended. No rate was checked for a precursor of Mo, Ru or Hf, on a native oxide, or for any precursor on a layer.", "The layer is one packing in a small periodic cell, on an ideal slab, and a missing molecule repeats in every cell. A real layer has a range of gaps, and boundaries and dirt, and can spread aside to make room. A co-reactant can also change it, as by hydrolysing a silane's remaining ligands. So these numbers don't say whether a real film grows. No barrier in a layer has been checked against a measurement.", "Forty cases on layers were searched again, from another seed and with twice the effort. In r²SCAN+rVV10, 76 bound states moved by 0.06 eV on average (5% of the binding), and three were lower by 0.2 to 0.9 eV. 126 reactions' tops moved by 0.15 eV (13% of their mean distance from the gas's level): 12 were lower by 0.2 to 1.3 eV, and 14 higher by 0.2 to 1.0. So the fastest rate at 250 °C moved over a hundredfold on 17 of 75 faces. Both searches share their potentials and their rules for sites, and can miss the same path.", "Outside the rates, energies are electronic ones, extrapolated to no smearing, with no zero-point, thermal or entropy terms and no spin–orbit coupling. They hold for this slab and coverage, and the slab's size wasn't varied for this case.", "These are calculated steps on ideal slabs, and no forecast of whether or where a film grows, even where the methods agree. A rule that we built on such steps called 22 of 50 published cases of selective deposition rightly (44%), where always saying “no selectivity” gets 25."], "doubts": ["This is one patch of 1.2 nm² of one glass, whose sites differ from each other and from other patches'."], "on_the_full_layer": {"the_layer_alone": {"room_above_the_roomiest_site_Å": 2.5, "gap_eV": {"r²SCAN+rVV10": 4.49, "HSE06-D3(BJ)": 5.63}, "band_edges_from_the_vacuum_eV": {"r²SCAN+rVV10": {"highest_filled": -6.1, "lowest_empty": -1.62}, "HSE06-D3(BJ)": {"highest_filled": -6.82, "lowest_empty": -1.19}}, "dipole_e_Å": 0.33}, "binding": {"value": {"quantity": "adsorption energy of the whole precursor, which is negative where it binds", "eV": {"r²SCAN+rVV10": -0.75, "HSE06-D3(BJ)": -0.74, "optB88-vdW": -1.0, "rev-vdW-DF2": -0.67, "ωB97M-V": -0.83}, "agreement": "The slab's 5 methods with dispersion agree on the sign, and span 0.33 eV, or 44% of r²SCAN+rVV10's value."}, "held_by": "no bond or hydrogen bond, going by distances", "shortest_distances_Å": {"its Hf to an inhibitor's H": 3.25}, "height_of_its_Hf_above_the_undisturbed_layer's_highest_heavy_atom_Å": 2.0, "bader_charge_of_the_bound_molecule_e": 0.03, "notes_on_the_results": {"doubts": ["The search met a form of the layer that lies 0.26 eV below the one that it was given, and its energies count from that."]}}, "reactions": [{"sort": "exchange of its NMe₂ with the face's O–H", "equation": "O–H* + Hf(NMe₂)₄ → O–Hf(NMe₂)₃* + HNMe₂"}, {"sort": "a reaction in which the face's O–H bond parts", "equation": "Hf(NMe₂)₄ → HfC₈H₂₄N₄(H)*, with what it took from the face in brackets"}, {"sort": "an attack at the inhibitor's own O–H", "equation": "[C₄H₁₀O₃Si]H* + Hf(NMe₂)₄ → [C₄H₁₀O₃Si]Hf(NMe₂)₃* + HNMe₂", "outcome": "DFT converged a saddle, which in the learned potential leads from the whole precursor to the products. On the way in between the inhibitors, the potential found no hump that lay above both its own top of the reaction and a level 1.1 eV under the gas.", "values": [{"quantity": "energy of the saddle, from the layer and the gas apart", "eV": {"r²SCAN+rVV10": -0.53, "HSE06-D3(BJ)": -0.44, "optB88-vdW": -0.76, "rev-vdW-DF2": -0.29, "ωB97M-V": -0.62}, "agreement": "The slab's 5 methods with dispersion agree on the sign, and span 0.47 eV, or 89% of r²SCAN+rVV10's value."}, {"quantity": "barrier, from the bound precursor to the saddle", "eV": {"r²SCAN+rVV10": 0.22, "HSE06-D3(BJ)": 0.3, "optB88-vdW": 0.24, "rev-vdW-DF2": 0.38, "ωB97M-V": 0.21}, "agreement": "The slab's 5 methods with dispersion span 0.17 eV, or 77% of r²SCAN+rVV10's value."}, {"quantity": "reaction energy with all the products on the surface, from the layer and the gas apart", "eV": {"r²SCAN+rVV10": -1.33, "HSE06-D3(BJ)": -1.1, "optB88-vdW": -1.4, "rev-vdW-DF2": -0.87, "ωB97M-V": -1.62}, "agreement": "The slab's 5 methods with dispersion agree on the sign, and span 0.75 eV, or 56% of r²SCAN+rVV10's value."}, {"quantity": "reaction energy with its last product in the gas, from the layer and the gas apart", "eV": {"r²SCAN+rVV10": -0.98, "HSE06-D3(BJ)": -0.95, "optB88-vdW": -1.08, "rev-vdW-DF2": -0.68, "ωB97M-V": -1.19}, "agreement": "The slab's 5 methods with dispersion agree on the sign, and span 0.51 eV, or 52% of r²SCAN+rVV10's value."}], "states": [{"state": "the reaction's top", "energy_eV": -0.53, "lengths_Å": {"H149–N193": 1.06, "Hf191–O148": 3.29, "O148–H149": 1.64, "Hf191–N193": 2.23}, "height_of_its_Hf_above_the_undisturbed_layer's_highest_heavy_atom_Å": -0.2, "bonded_neighbours_Å": {"O148": "Si134 1.61", "H149": "N193 1.06", "Hf191": "N211 2.00, N220 2.02, N202 2.03, N193 2.23", "N193": "H149 1.06, C192 1.47, C194 1.47, Hf191 2.23"}, "bader_charges_e": {"O148": -1.57, "H149": 0.5, "Hf191": 2.4, "N193": -1.23}, "gap_eV": {"r²SCAN+rVV10": 4.08, "HSE06-D3(BJ)": 4.8}, "dipole_e_Å": 1.1}, {"state": "the products on the surface", "energy_eV": -1.33, "lengths_Å": {"H149–N193": 1.02, "Hf191–O148": 2.16, "O148–H149": 2.65, "Hf191–N193": 2.32}, "height_of_its_Hf_above_the_undisturbed_layer's_highest_heavy_atom_Å": -1.1, "bonded_neighbours_Å": {"O148": "Si134 1.63, Hf191 2.16", "H149": "N193 1.02", "Hf191": "N202 2.03, N211 2.04, N220 2.10, N193 2.32, O148 2.16, C192 2.87", "N193": "H149 1.02, C194 1.47, C192 1.47, Hf191 2.32"}, "bader_charges_e": {"O148": -1.57, "H149": 0.38, "Hf191": 2.48, "N193": -1.12}, "gap_eV": {"r²SCAN+rVV10": 3.16, "HSE06-D3(BJ)": 4.17}, "dipole_e_Å": 0.35}, {"state": "the surface without what leaves", "energy_eV": -0.98, "lengths_Å": {"Hf191–O148": 2.02}, "height_of_its_Hf_above_the_undisturbed_layer's_highest_heavy_atom_Å": -1.6, "bonded_neighbours_Å": {"O148": "Si134 1.64, Hf191 2.02", "Hf191": "N211 2.00, N220 2.03, N202 2.04, O148 2.02"}, "bader_charges_e": {"O148": -1.53, "Hf191": 2.45}, "gap_eV": {"r²SCAN+rVV10": 3.48, "HSE06-D3(BJ)": 4.5}, "dipole_e_Å": 0.52}], "positions_Å": {"the reaction's top": "Si134 4.31 6.11 19.94; O148 3.53 7.41 20.47; H149 2.16 7.36 21.37; Hf191 3.27 7.35 23.75; C192 1.18 5.72 22.07; N193 1.64 7.10 22.25; C194 0.51 8.00 22.54; H195 0.42 5.66 21.28; H196 2.01 5.08 21.79; H197 0.73 5.36 23.00; H198 0.01 7.69 23.45; H199 -0.21 7.99 21.72; H200 0.87 9.02 22.67; C201 5.24 5.61 25.33; N202 4.01 5.65 24.56; C203 3.24 4.43 24.78; H204 5.84 6.51 25.14; H205 5.04 5.56 26.41; H206 5.85 4.74 25.06; H207 3.81 3.55 24.47; H208 2.32 4.44 24.19; H209 2.97 4.30 25.83; C210 5.06 9.54 22.45; N211 4.59 8.85 23.64; C212 5.26 9.30 24.85; H213 4.59 9.12 21.56; H214 6.14 9.43 22.33; H215 4.83 10.61 22.50; H216 4.89 8.77 25.73; H217 6.35 9.14 24.78; H218 5.09 10.37 25.02; C219 1.91 9.34 25.76; N220 2.09 8.00 25.26; C221 1.22 7.07 25.95; H222 2.62 10.03 25.29; H223 0.90 9.72 25.57; H224 2.07 9.38 26.85; H225 1.31 6.06 25.55; H226 1.45 7.02 27.03; H227 0.16 7.37 25.86"}, "notes_on_the_results": {"doubts": ["The search met a form of the layer that lies 0.22 eV below the one that it was given, and its energies count from that."]}}], "not_searched": ["The clean face's reaction Hf(NMe₂)₄ → Hf(NMe₂)₃* + NMe₂* wasn't searched here."], "rates": {"celsius": [150, 250, 350], "gas_pressure_Pa": 10, "log10_collisions_with_a_site_per_second": [4.1, 4.1, 4.0], "the_whole_molecule": {"vibrations": "estimated", "entropy_of_adsorption_J_per_mol_K_at_250_C_and_1_bar": -215, "desorption": {"log10_prefactor_per_second_at_250_C": 19.1, "arrhenius_activation_energy_eV_at_250_C": {"r²SCAN+rVV10": 0.64, "optB88-vdW": 0.89, "ωB97M-V": 0.72}, "log10_rate_constant_per_second": {"r²SCAN+rVV10": [11.5, 13.0, "at once"], "rev-vdW-DF2": [12.5, "at once", "at once"], "optB88-vdW": [8.5, 10.5, 11.9], "HSE06-D3(BJ)": [11.6, "at once", "at once"], "ωB97M-V": [10.5, 12.2, "at once"], "spread": [4.0, null, null]}}, "log10_share_of_sites_taken_if_it_did_not_react": {"r²SCAN+rVV10": [-7.4, -8.9, -9.9], "rev-vdW-DF2": [-8.3, -9.7, -10.5], "optB88-vdW": [-4.4, -6.5, -7.8], "HSE06-D3(BJ)": [-7.5, -9.0, -10.0], "ωB97M-V": [-6.4, -8.1, -9.2], "spread": [3.9, 3.2, 2.7]}}, "reactions": [{"equation": "O–H* + Hf(NMe₂)₄ → O–Hf(NMe₂)₃* + HNMe₂"}, {"equation": "Hf(NMe₂)₄ → HfC₈H₂₄N₄(H)*, with what it took from the face in brackets"}, {"equation": "[C₄H₁₀O₃Si]H* + Hf(NMe₂)₄ → [C₄H₁₀O₃Si]Hf(NMe₂)₃* + HNMe₂, where the inhibitor's group is in square brackets", "vibrations": "calculated and estimated", "over_its_transition_state_from_the_bound_molecule": {"log10_prefactor_per_second_at_250_C": 9.4, "arrhenius_activation_energy_eV_at_250_C": {"r²SCAN+rVV10": 0.29, "rev-vdW-DF2": 0.45, "optB88-vdW": 0.31, "HSE06-D3(BJ)": 0.37, "ωB97M-V": 0.28}, "log10_rate_constant_per_second": {"r²SCAN+rVV10": [5.9, 6.5, 7.0], "rev-vdW-DF2": [4.0, 5.0, 5.7], "optB88-vdW": [5.6, 6.4, 6.8], "HSE06-D3(BJ)": [4.9, 5.8, 6.4], "ωB97M-V": [6.0, 6.6, 7.1], "spread": [2.0, 1.6, 1.4]}}, "log10_reverse_rate_constant_per_second": {"r²SCAN+rVV10": [4.7, 6.6, 7.9], "rev-vdW-DF2": [7.3, 8.8, 9.7], "optB88-vdW": [6.7, 8.2, 9.3], "HSE06-D3(BJ)": [6.4, 8.0, 9.1], "ωB97M-V": [2.4, 4.7, 6.3], "spread": [4.9, 4.1, 3.4]}, "desorption_of_its_by_product": "at once", "log10_chance_that_a_colliding_molecule_reacts_before_it_leaves": {"r²SCAN+rVV10": [-5.6, -6.4, -7.0], "rev-vdW-DF2": [-8.5, -8.7, -8.9], "optB88-vdW": [-2.9, -4.2, -5.1], "HSE06-D3(BJ)": [-6.7, -7.3, -7.6], "ωB97M-V": [-4.6, -5.6, -6.2], "spread": [5.6, 4.5, 3.8]}, "log10_rate_per_site_per_second_if_it_were_the_only_reaction": {"r²SCAN+rVV10": [-1.5, -2.3, -2.9], "rev-vdW-DF2": [-4.3, -4.6, -4.8], "optB88-vdW": [1.3, -0.1, -1.0], "HSE06-D3(BJ)": [-2.5, -3.2, -3.6], "ωB97M-V": [-0.4, -1.5, -2.2], "spread": [5.6, 4.5, 3.8]}}]}}, "on_the_layer_with_one_molecule_missing": {"the_layer_alone": {"room_above_the_roomiest_site_Å": 2.5, "gap_eV": {"r²SCAN+rVV10": 4.47, "HSE06-D3(BJ)": 5.6}, "band_edges_from_the_vacuum_eV": {"r²SCAN+rVV10": {"highest_filled": -5.84, "lowest_empty": -1.37}, "HSE06-D3(BJ)": {"highest_filled": -6.56, "lowest_empty": -0.95}}, "dipole_e_Å": 0.45}, "binding": {"value": {"quantity": "adsorption energy of the whole precursor, which is negative where it binds", "eV": {"r²SCAN+rVV10": -0.99, "HSE06-D3(BJ)": -0.98, "optB88-vdW": -1.23, "rev-vdW-DF2": -0.88, "ωB97M-V": -1.05}, "agreement": "The slab's 5 methods with dispersion agree on the sign, and span 0.35 eV, or 35% of r²SCAN+rVV10's value."}, "held_by": "hydrogen bonding of its N to an inhibitor's H", "shortest_distances_Å": {"its N to an inhibitor's H": 1.84}, "height_of_its_Hf_above_the_undisturbed_layer's_highest_heavy_atom_Å": 1.4, "bader_charge_of_the_bound_molecule_e": 0.06, "notes_on_the_results": {"doubts": ["The search met a form of the layer that lies 0.33 eV below the one that it was given, and its energies count from that."]}}, "reactions": [{"sort": "exchange of its NMe₂ with the face's O–H", "equation": "O–H* + Hf(NMe₂)₄ → O–Hf(NMe₂)₃* + HNMe₂"}, {"sort": "a reaction in which the face's O–H bond parts", "equation": "Hf(NMe₂)₄ → HfC₈H₂₄N₄(H)*, with what it took from the face in brackets"}, {"sort": "an attack at the inhibitor's own O–H", "equation": "[C₄H₁₀O₃Si]H* + Hf(NMe₂)₄ → [C₄H₁₀O₃Si]Hf(NMe₂)₃* + HNMe₂", "outcome": "DFT converged a saddle, which in the learned potential leads from the whole precursor to the products. On the way in between the inhibitors, the potential found no hump that lay above both its own top of the reaction and a level 1.1 eV under the gas.", "values": [{"quantity": "energy of the saddle, from the layer and the gas apart", "eV": {"r²SCAN+rVV10": -0.83, "HSE06-D3(BJ)": -0.78, "optB88-vdW": -1.09, "rev-vdW-DF2": -0.65, "ωB97M-V": -0.94}, "agreement": "The slab's 5 methods with dispersion agree on the sign, and span 0.44 eV, or 53% of r²SCAN+rVV10's value."}, {"quantity": "barrier, from the bound precursor to the saddle", "eV": {"r²SCAN+rVV10": 0.15, "HSE06-D3(BJ)": 0.2, "optB88-vdW": 0.15, "rev-vdW-DF2": 0.23, "ωB97M-V": 0.11}, "agreement": "The slab's 5 methods with dispersion span 0.12 eV, or 80% of r²SCAN+rVV10's value."}, {"quantity": "reaction energy with all the products on the surface, from the layer and the gas apart", "eV": {"r²SCAN+rVV10": -1.93, "HSE06-D3(BJ)": -1.83, "optB88-vdW": -2.13, "rev-vdW-DF2": -1.64, "ωB97M-V": -2.15}, "agreement": "The slab's 5 methods with dispersion agree on the sign, and span 0.51 eV, or 26% of r²SCAN+rVV10's value."}, {"quantity": "reaction energy with its last product in the gas, from the layer and the gas apart", "eV": {"r²SCAN+rVV10": -1.25, "HSE06-D3(BJ)": -1.31, "optB88-vdW": -1.46, "rev-vdW-DF2": -1.13, "ωB97M-V": -1.37}, "agreement": "The slab's 5 methods with dispersion agree on the sign, and span 0.33 eV, or 26% of r²SCAN+rVV10's value."}], "states": [{"state": "the reaction's top", "energy_eV": -0.83, "lengths_Å": {"H151–N176": 1.63, "Hf174–O150": 2.41, "O150–H151": 1.04, "Hf174–N176": 2.13}, "height_of_its_Hf_above_the_undisturbed_layer's_highest_heavy_atom_Å": 0.3, "bonded_neighbours_Å": {"O150": "H151 1.04, Si136 1.65, Hf174 2.41", "H151": "O150 1.04", "Hf174": "N203 2.03, N185 2.05, N194 2.05, N176 2.13, O150 2.41", "N176": "C175 1.45, C177 1.45, Hf174 2.13"}, "bader_charges_e": {"O150": -1.52, "H151": 0.62, "Hf174": 2.44, "N176": -1.25}, "gap_eV": {"r²SCAN+rVV10": 3.09, "HSE06-D3(BJ)": 4.08}, "dipole_e_Å": 0.33}, {"state": "the products on the surface", "energy_eV": -1.93, "lengths_Å": {"H151–N176": 1.02, "Hf174–O150": 2.09, "O150–H151": 2.39, "Hf174–N176": 2.31}, "height_of_its_Hf_above_the_undisturbed_layer's_highest_heavy_atom_Å": 0.0, "bonded_neighbours_Å": {"O150": "Si136 1.60, Hf174 2.09", "H151": "N176 1.02", "Hf174": "N203 2.02, N185 2.05, N194 2.10, N176 2.31, O150 2.09", "N176": "H151 1.02, C177 1.47, C175 1.47, Hf174 2.31"}, "bader_charges_e": {"O150": -1.57, "H151": 0.41, "Hf174": 2.49, "N176": -1.13}, "gap_eV": {"r²SCAN+rVV10": 3.18, "HSE06-D3(BJ)": 4.18}, "dipole_e_Å": 0.46}, {"state": "the surface without what leaves", "energy_eV": -1.25, "lengths_Å": {"Hf174–O150": 1.99}, "height_of_its_Hf_above_the_undisturbed_layer's_highest_heavy_atom_Å": -0.4, "bonded_neighbours_Å": {"O150": "Si136 1.63, Hf174 1.99", "Hf174": "O150 1.99, N185 2.01, N203 2.02, N194 2.04, C184 2.86"}, "bader_charges_e": {"O150": -1.53, "Hf174": 2.46}, "gap_eV": {"r²SCAN+rVV10": 3.57, "HSE06-D3(BJ)": 4.56}, "dipole_e_Å": 0.67}], "positions_Å": {"the reaction's top": "Si136 4.71 5.52 19.93; O150 4.23 6.69 20.99; H151 3.25 7.04 21.12; Hf174 4.04 6.93 23.38; C175 2.39 9.14 21.98; N176 2.37 7.73 22.31; C177 1.10 7.35 22.90; H178 2.26 9.78 22.86; H179 3.34 9.41 21.50; H180 1.61 9.40 21.26; H181 0.83 8.01 23.74; H182 1.12 6.33 23.28; H183 0.28 7.40 22.16; C184 6.83 7.66 24.50; N185 5.88 7.83 23.43; C186 6.30 8.86 22.52; H187 7.81 7.31 24.14; H188 7.00 8.60 25.05; H189 6.47 6.93 25.23; H190 7.26 8.60 22.01; H191 6.49 9.82 23.02; H192 5.54 9.04 21.75; C193 3.79 8.87 25.78; N194 3.49 7.55 25.25; C195 2.61 6.83 26.15; H196 2.88 9.48 25.90; H197 4.46 9.41 25.11; H198 4.26 8.81 26.77; H199 2.38 5.84 25.76; H200 3.06 6.71 27.15; H201 1.65 7.36 26.30; C202 2.87 4.12 23.15; N203 3.91 4.94 23.74; C204 4.64 4.21 24.75; H205 2.40 4.62 22.29; H206 3.26 3.16 22.79; H207 2.07 3.89 23.88; H208 5.38 4.86 25.23; H209 3.98 3.83 25.54; H210 5.18 3.35 24.32"}, "notes_on_the_results": {"doubts": ["The search met a form of the layer that lies 0.33 eV below the one that it was given, and its energies count from that."]}}], "not_searched": ["The clean face's reaction Hf(NMe₂)₄ → Hf(NMe₂)₃* + NMe₂* wasn't searched here."], "rates": {"celsius": [150, 250, 350], "gas_pressure_Pa": 10, "log10_collisions_with_a_site_per_second": [4.1, 4.1, 4.0], "the_whole_molecule": {"vibrations": "estimated", "entropy_of_adsorption_J_per_mol_K_at_250_C_and_1_bar": -215, "desorption": {"log10_prefactor_per_second_at_250_C": 19.1, "arrhenius_activation_energy_eV_at_250_C": {"r²SCAN+rVV10": 0.87, "rev-vdW-DF2": 0.77, "optB88-vdW": 1.12, "HSE06-D3(BJ)": 0.86, "ωB97M-V": 0.94}, "log10_rate_constant_per_second": {"r²SCAN+rVV10": [8.7, 10.7, 12.0], "rev-vdW-DF2": [9.9, 11.7, 12.9], "optB88-vdW": [5.7, 8.3, 10.0], "HSE06-D3(BJ)": [8.8, 10.8, 12.1], "ωB97M-V": [7.9, 10.1, 11.5], "spread": [4.2, 3.4, 2.9]}}, "log10_share_of_sites_taken_if_it_did_not_react": {"r²SCAN+rVV10": [-4.5, -6.6, -8.0], "rev-vdW-DF2": [-5.8, -7.6, -8.8], "optB88-vdW": [-1.6, -4.2, -6.0], "HSE06-D3(BJ)": [-4.7, -6.7, -8.1], "ωB97M-V": [-3.8, -6.0, -7.4], "spread": [4.2, 3.4, 2.8]}}, "reactions": [{"equation": "O–H* + Hf(NMe₂)₄ → O–Hf(NMe₂)₃* + HNMe₂"}, {"equation": "Hf(NMe₂)₄ → HfC₈H₂₄N₄(H)*, with what it took from the face in brackets"}, {"equation": "[C₄H₁₀O₃Si]H* + Hf(NMe₂)₄ → [C₄H₁₀O₃Si]Hf(NMe₂)₃* + HNMe₂, where the inhibitor's group is in square brackets", "vibrations": "calculated and estimated", "over_its_transition_state_from_the_bound_molecule": {"log10_prefactor_per_second_at_250_C": 10.4, "arrhenius_activation_energy_eV_at_250_C": {"r²SCAN+rVV10": 0.09, "rev-vdW-DF2": 0.18, "optB88-vdW": 0.09, "HSE06-D3(BJ)": 0.14, "ωB97M-V": 0.05}, "log10_rate_constant_per_second": {"r²SCAN+rVV10": [9.3, 9.5, 9.6], "rev-vdW-DF2": [8.3, 8.7, 9.0], "optB88-vdW": [9.3, 9.5, 9.7], "HSE06-D3(BJ)": [8.7, 9.0, 9.2], "ωB97M-V": [9.8, 9.9, 10.0], "spread": [1.5, 1.2, 1.0]}}, "log10_reverse_rate_constant_per_second": {"r²SCAN+rVV10": [1.9, 4.2, 5.7], "rev-vdW-DF2": [3.0, 5.1, 6.4], "optB88-vdW": [2.4, 4.6, 6.0], "HSE06-D3(BJ)": [2.3, 4.5, 6.0], "ωB97M-V": [0.5, 3.0, 4.7], "spread": [2.5, 2.1, 1.7]}, "desorption_of_its_by_product": {"log10_rate_constant_per_second": {"r²SCAN+rVV10": [11.9, "at once", "at once"], "rev-vdW-DF2": ["at once", "at once", "at once"], "optB88-vdW": [11.9, "at once", "at once"], "HSE06-D3(BJ)": ["at once", "at once", "at once"], "ωB97M-V": [10.7, 12.2, "at once"]}}, "log10_chance_that_a_colliding_molecule_reacts_before_it_leaves": {"r²SCAN+rVV10": [-0.1, -1.2, -2.4], "rev-vdW-DF2": [-1.7, -3.0, -3.9], "optB88-vdW": [0.0, 0.0, -0.5], "HSE06-D3(BJ)": [-0.4, -1.8, -2.9], "ωB97M-V": [0.0, -0.4, -1.5], "spread": [1.7, 3.0, 3.4]}, "log10_rate_per_site_per_second_if_it_were_the_only_reaction": {"r²SCAN+rVV10": [4.0, 2.9, 1.7], "rev-vdW-DF2": [2.5, 1.1, 0.1], "optB88-vdW": [4.1, 4.1, 3.6], "HSE06-D3(BJ)": [3.8, 2.3, 1.2], "ωB97M-V": [4.1, 3.7, 2.5], "spread": [1.6, 3.0, 3.5]}}]}}, "run_times": ["annealing of the layer with the learned potential PET-MAD and D3(BJ), 2 runs (173 to 190 atoms): 1,155 to 2,070 s each on 16 vCPUs (AMD EPYC).", "search for the precursor's poses on the layer with the learned potential PET-MAD and D3(BJ), 2 runs (210 to 227 atoms): 878 to 1,403 s each on 16 vCPUs (AMD EPYC, Intel Xeon).", "search for the precursor's reaction in the layer with the learned potential PET-MAD and D3(BJ), 8 runs (210 to 227 atoms): 3,143 to 6,548 s each on 16 vCPUs (AMD EPYC, Intel Xeon).", "r²SCAN+rVV10 relaxation of a molecule in the DFT code, with the learned potential PET-MAD choosing the steps (37 atoms): 101 s on 16 vCPUs (AMD EPYC).", "r²SCAN+rVV10 single point of a molecule in the DFT code, with a search for lower electronic states (37 atoms): 54 s on 16 vCPUs (AMD EPYC).", "r²SCAN+rVV10 relaxation, with the learned potential PET-MAD choosing the steps, 27 runs (173 to 227 atoms): 42 to 1,008 s each on 16 vCPUs (AMD EPYC, Intel Xeon).", "anneals by molecular dynamics, and relaxations with a learned potential, and not DFT, 9 runs (210 to 227 atoms): 152 to 203 s each on one shared H100.", "r²SCAN+rVV10 single point, with a search for lower electronic states, 21 runs (173 to 227 atoms): 138 to 663 s each on 16 vCPUs (AMD EPYC, Intel Xeon).", "r²SCAN+rVV10 held relaxation, with the learned potential PET-MAD choosing the steps, 2 runs (227 atoms): 163 to 175 s each on 16 vCPUs (AMD EPYC).", "r²SCAN+rVV10 search for a saddle in the DFT code, with the learned potential PET-MAD choosing the steps, 8 runs (210 to 227 atoms): 121 to 1,645 s each on 16 vCPUs (AMD EPYC, Intel Xeon).", "r²SCAN+rVV10 relaxation of a molecule in the DFT code, with the learned potential PET-MAD choosing the steps (10 atoms): 20 s on 8 vCPUs (AMD EPYC).", "r²SCAN+rVV10 single point of a molecule in the DFT code, with a search for lower electronic states (10 atoms): 21 s on 8 vCPUs (AMD EPYC).", "rev-vdW-DF2 single point, with a search for lower electronic states, 5 runs (173 to 227 atoms): 73 to 370 s each on 16 vCPUs (AMD EPYC, Intel Xeon).", "optB88-vdW single point, with a search for lower electronic states, 5 runs (173 to 227 atoms): 81 to 333 s each on 16 vCPUs (AMD EPYC, Intel Xeon).", "HSE06-D3(BJ) single point, with a search for lower electronic states, 5 runs (173 to 227 atoms): 515 to 1,262 s each on 16 vCPUs (AMD EPYC, Intel Xeon).", "a run of the DFT code that needed more memory, 3 runs (190 atoms): 984 to 2,769 s each on 16 vCPUs (AMD EPYC, Intel Xeon).", "ωB97M-V single point, with a search for lower electronic states, 3 runs (190 atoms): 1,705 to 2,317 s each on 32 vCPUs (AMD EPYC).", "rev-vdW-DF2 single point of a molecule in the DFT code, with a search for lower electronic states (37 atoms): 31 s on 16 vCPUs (AMD EPYC).", "optB88-vdW single point of a molecule in the DFT code, with a search for lower electronic states (37 atoms): 23 s on 16 vCPUs (AMD EPYC).", "HSE06-D3(BJ) single point of a molecule in the DFT code, with a search for lower electronic states (37 atoms): 22 s on one H200.", "ωB97M-V single point of a molecule in the DFT code, with a search for lower electronic states (37 atoms): 55 s on one H200.", "rev-vdW-DF2 single point of a molecule in the DFT code, with a search for lower electronic states (10 atoms): 14 s on 8 vCPUs (AMD EPYC).", "optB88-vdW single point of a molecule in the DFT code, with a search for lower electronic states (10 atoms): 15 s on 8 vCPUs (AMD EPYC).", "HSE06-D3(BJ) single point of a molecule in the DFT code, with a search for lower electronic states (10 atoms): 18 s on 8 vCPUs (AMD EPYC).", "ωB97M-V single point of a molecule in the DFT code, with a search for lower electronic states (10 atoms): 42 s on 8 vCPUs (AMD EPYC).", "rev-vdW-DF2 single points on 7 structures in the DFT code, with a search for lower electronic states (227 atoms): 1,861 s on 16 vCPUs (Intel Xeon).", "optB88-vdW single points on 7 structures in the DFT code, with a search for lower electronic states (227 atoms): 1,815 s on 16 vCPUs (Intel Xeon).", "HSE06-D3(BJ) single points on 7 structures in the DFT code, with a search for lower electronic states (227 atoms): 10,947 s on 16 vCPUs (Intel Xeon).", "ωB97M-V single points on 7 structures in the DFT code, with a search for lower electronic states (227 atoms): 30,932 s on 16 vCPUs (Intel Xeon).", "r²SCAN+rVV10 force constants by finite differences in the DFT code, 9 runs (37 to 227 atoms): 671 to 3,614 s each on 16 vCPUs (AMD EPYC, Intel Xeon).", "ωB97M-V single point, with a search for lower electronic states, 2 runs (173 to 227 atoms): 2,234 to 2,393 s each on 16 vCPUs (AMD EPYC).", "rev-vdW-DF2 single points on 9 structures in the DFT code, with a search for lower electronic states (210 atoms): 1,727 s on 16 vCPUs (Intel Xeon).", "optB88-vdW single points on 9 structures in the DFT code, with a search for lower electronic states (210 atoms): 693 s on 16 vCPUs (AMD EPYC).", "HSE06-D3(BJ) single points on 9 structures in the DFT code, with a search for lower electronic states (210 atoms): 11,334 s on 16 vCPUs (Intel Xeon).", "ωB97M-V single points on 9 structures in the DFT code, with a search for lower electronic states (210 atoms): 36,586 s on 16 vCPUs (Intel Xeon).", "search for the precursor's way in between the inhibitors with the learned potential PET-MAD and D3(BJ) (227 atoms): 3,178 s on 16 vCPUs (Intel Xeon)."]}